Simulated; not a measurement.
{"formula": "Mg3(BO3)F3", "space_group": "P6_3/m", "property": "point defect", "of": {"defect": "O on F's site"}, "method": {"name": "HSE06 supercell at one k-point, with the atoms held where r²SCAN left them after a search in PBEsol, and corrected for its size", "program": "VASP 6.6.1, with our DFT code for the band gap and the permittivities, and pydefect 0.10.1 for the correction"}, "notes": ["Charges from +1 to −1 were calculated, in a supercell of 120 atoms whose images lie 10.8 Å apart. There, at one mean-value k-point, away from Γ, VASP relaxed ten defect structures with PBEsol, and then, with r²SCAN, the best at each charge that the defect held. A relaxation stops, often at its first step in the second functional, once it is predicted to gain under 4 meV more in the first or 8 meV in the second, and that gain is counted. One that runs out of steps may have up to 50 meV left. The size correction (after Kumagai and Oba) uses a static permittivity of 5.3 to 5.6 by axis.", "The remaining notes are on the crystal's structure and ground state.", "The gap in r²SCAN is typically 20 to 30% too narrow, by our tests."], "caution": "Some of these results are doubtful; see the notes after them.", "structure": {"cell": {"a": 8.806, "c": 3.088}, "sites": [["Mg", "6h", 0.367, 0.0299, 0.25], ["B", "2c", "1/3", "2/3", 0.25], ["O", "6h", 0.1545, 0.6042, 0.25], ["F", "6h", 0.3, 0.2101, 0.25]], "relaxed_in": "r²SCAN", "starting_structure": "a calculated one from the Materials Project"}, "values": {"stable_charges": null, "transition_levels": null}, "ground_state": {"method": "r²SCAN", "program": "our DFT code", "energy_above_hull_meV_per_atom": 0, "magnetic_order": "none"}, "notes_on_the_results": {"notes": ["VASP then ran HSE06 on three of the defect's structures and on the perfect cell, with the atoms held. Those are the states that were stable in r²SCAN or might become so, and the hybrid hasn't tested any other charge. The valence-band top is the perfect cell's highest level, moved by r²SCAN's step from its k-point to the true top, and the gap of 7.6 eV is HSE06's by our DFT code.", "Its levels in HSE06 aren't settled, since not every run finished soundly.", "Counting from the valence-band top, the study from r²SCAN's energies, in the same gap, has (0/−1) at 3.43 eV.", "These further numbers aren't settled. By HSE06's own states, at 0 and −1, (0/−1) lies 3.42 eV above the valence-band top."], "on_the_method": {"known_error": "This sort of defect wasn't checked systematically, but donors' levels deeper than 0.1 eV were 0.3 eV from measured ones on average, and anion vacancies' 0.5 eV."}}, "run_times": {"this_property": ["Our DFT code, r²SCAN single point (20 atoms, 72 k-points): 12 s on 4 vCPUs (Intel Xeon).", "Our DFT code, HSE06 single point with band energies (20 atoms, 54 k-points, bands at 1 k-point): 32 s on 16 vCPUs (AMD EPYC).", "Our DFT code, r²SCAN single point with band energies (20 atoms, 160 k-points, bands at 4 k-points): 13 s on 4 vCPUs (Intel Xeon).", "Our DFT code, r²SCAN DFPT Γ-point phonons, permittivity and Born charges with their ground state (20 atoms, 72 k-points, further k-points of its own for the field's response): 29 s on 16 vCPUs (AMD EPYC).", "pydefect, finite-size charge corrections, 11 runs: 2 to 4 s each on 4 vCPUs (AMD EPYC), summing to 30 s.", "Its runs, timed or not, include those on the perfect crystal, and the semilocal search for the defect's structures."]}}